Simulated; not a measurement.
{"title": "The resistivity that dilute Mo adds to Ir", "method": "Plane-wave PAW DFT in our DFT code, at 570 eV with a Fermi–Dirac smearing of 0.1 eV. In a small cell of 64 sites, r²SCAN relaxed each defect from one or more shaken starts with no symmetry, and the lowest end was searched for lower electronic and magnetic states in each functional but LAK, which is run without spin, and only where r²SCAN finds no moment. A moment that gains under 0.01 eV is dropped. That form, and up to two within 0.2 eV of it, were then relaxed with their symmetry held in a large cell of 216 sites at the crystal's own lattice, which chose between them. The resistivity is that of a lone defect in the infinite metal, to all orders in the large cell's self-consistent potential (on 4×4×4 k-points), and is averaged over its equivalent sites and orientations. One at.% is one defect for each 100 of the crystal's atoms. PBEsol, RPBE and LAK take the same structure, scaled to their own volume of the crystal. It's the cold, dilute limit, with no phonons, clusters or Kondo effect, and with no spin–orbit coupling unless that is named.", "our tests": "In our r²SCAN tests on about ten symmetric defects in six good metals, a denser mesh or a smearing of 0.04 eV changed the resistivity by at most 2%, and a cell of half the size by at most 4% (or 5% for one very weak scatterer). On 28 impurities' places, about twice as many fresh starts of the same kinds found nothing lower by more than about 0.01 eV, but other kinds of start often did. The functionals' spread is no bound on the error. Where H, B, C, N, O, F, P, S, Cl or Ar stands for a host atom, it was also searched from farther off that site. That found a lower form or pair at about one site in five, as their records say. Other guests had that search only in a few roomy hosts. About 600 of the searched sites also had a wider search in VASP, which led to a still lower form or pair at about 4% of them, so some of the rest probably have one too.", "lab check": "This method passed its lab check on elemental metals. The main method differed from the measured residual resistivities of 67 solutes and vacancies, in 12 elemental metals, by 30% on average, where our limit for passing is 35%. The 6 vacancies were off by a factor of 1.6 on average (5 too high), and the 12 solutes in cobalt by a factor of 1.6 on average (11 too low). The worst was a magnetic solute, too low by a factor of 4.9 in r²SCAN, but within a quarter in three other functionals. The main method differed from 6 less certain values, among them Ru's only two, by a factor of 2.3 on average. We found no measurement for Rh, Ir or a compound.", "host": {"formula": "Ir", "structure": "fcc", "space group": "Fm-3m (225)", "a, b and c in r²SCAN, Å": [3.846, 3.846, 3.846]}, "defects": [{"defect": "Mo on the Ir site", "the added resistivity in the dilute limit, in µΩ·cm per at.%, as a mean over directions": {"r²SCAN": 1.86, "PBEsol": 1.74, "RPBE": 1.81, "LAK": 2.01}, "the methods' range, as % of their mean": 15, "that resistivity from the small cell, in r²SCAN": {"relaxed": 1.73, "with the host's atoms left on their sites": 1.66, "relaxed, with spin–orbit coupling": 2.17}, "the relaxed defect, in r²SCAN": {"nearest atoms' distances from it, Å (and those of their sites in the perfect crystal)": ["12 Ir at 2.70 (2.72)"], "largest move of a host atom, Å": 0.02, "swelling of the crystal at a fixed number of sites, Å³, from the stress": 0.9, "Bader charge, e": 1.23}, "search": {"starts": 1}, "doubts": ["Some of these results are doubtful; see the notes after them."], "notes_on_the_results": {"doubts": ["Spin–orbit coupling, which these values lack, raises the small cell's by 25%."]}}], "series": ["The resistivity of Mo in place of an atom in conductors for wiring", "The resistivity of foreign atoms on the Ir site of Ir"], "structures, in r²SCAN": {"crystal": {"primitive vectors, Å": [[0.0, 1.9228, 1.9228], [1.9228, 0.0, 1.9228], [1.9228, 1.9228, 0.0]], "atoms, Å": ["Ir 0 0 0"], "supercell, in primitive vectors": [[6, 0, 0], [0, 6, 0], [0, 0, 6]]}, "Mo on the Ir site": {"place in the crystal, Å": [0.0, 0.0, 0.0], "nearest atoms, from there": ["Mo 0 0 0", "Ir 1.912 1.912 0", "Ir -1.912 -1.912 0", "Ir 1.912 0 1.912", "Ir 0 -1.912 1.912", "Ir -1.912 0 -1.912", "Ir 0 1.912 -1.912", "Ir 0 1.912 1.912", "Ir -1.912 0 1.912", "Ir -1.912 1.912 0", "Ir 0 -1.912 -1.912", "Ir 1.912 0 -1.912", "Ir 1.912 -1.912 0", "Ir 0 0 3.846", "Ir 0 3.846 0", "Ir -3.846 0 0", "Ir 3.846 0 0", "Ir 0 -3.846 0", "Ir 0 0 -3.846"]}}, "run_times": ["r²SCAN relaxation of the perfect crystal in our DFT code (1 atoms): 4 s on 8 vCPUs (AMD EPYC).", "r²SCAN relaxations from several starts, without symmetry, in our DFT code (64 atoms): 913 s on 16 vCPUs (AMD EPYC).", "r²SCAN search for lower electronic states in our DFT code (64 atoms): 545 s on 16 vCPUs (AMD EPYC).", "PBEsol stresses of the perfect crystal, for its volume, in our DFT code (1 atoms): 7 s on 8 vCPUs (AMD EPYC).", "PBEsol search for lower electronic states in our DFT code (64 atoms): 179 s on 16 vCPUs (AMD EPYC).", "RPBE stresses of the perfect crystal, for its volume, in our DFT code (1 atoms): 7 s on 8 vCPUs (AMD EPYC).", "RPBE search for lower electronic states in our DFT code (64 atoms): 209 s on 16 vCPUs (AMD EPYC).", "r²SCAN relaxation in our DFT code (216 atoms): 137 s on 16 vCPUs (AMD EPYC).", "r²SCAN residual resistivity in our DFT code, 3 runs (64 to 216 atoms): 60 to 566 s each on 16 vCPUs (AMD EPYC).", "PBEsol residual resistivity in our DFT code (216 atoms): 377 s on 16 vCPUs (AMD EPYC).", "RPBE residual resistivity in our DFT code (216 atoms): 545 s on 16 vCPUs (AMD EPYC).", "LAK stresses of the perfect crystal, for its volume, in our DFT code (1 atoms): 8 s on 8 vCPUs (AMD EPYC).", "LAK residual resistivity in our DFT code (216 atoms): 630 s on 16 vCPUs (AMD EPYC).", "r²SCAN+SOC residual resistivity in our DFT code (64 atoms): 357 s on 16 vCPUs (AMD EPYC).", "r²SCAN single point on the perfect supercell in our DFT code, 2 runs (64 to 216 atoms): 8 to 52 s each on 16 vCPUs (AMD EPYC).", "PBEsol single point on the perfect supercell in our DFT code (216 atoms): 41 s on 16 vCPUs (AMD EPYC).", "RPBE single point on the perfect supercell in our DFT code (216 atoms): 55 s on 16 vCPUs (AMD EPYC).", "r²SCAN stresses of the perfect crystal, for its volume, in our DFT code (1 atoms): 6 s on 8 vCPUs (AMD EPYC)."]}